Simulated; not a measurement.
{"formula": "Pd2Cu2Sb", "space_group": "R-3m", "property": "orbital make-up of the electronic states", "method": {"name": "r²SCAN, with Löwdin's projections of the states", "program": "our DFT code", "known_error": "In our tests on 61 crystals, our DFT code and VASP agreed within 0.05 eV on a centre and 1 point on a share nine times in ten, but another choice of orbitals often changes a share by 10 to 60% of itself, and typically moves a centre by 0.1 eV, or by 0.3 for an early metal's d and 0.7 for a metal's p."}, "notes": ["Our DFT code projects the states on free atoms' orbitals, made orthogonal by Löwdin's method, and our own script averages over energy, so counts and shares are approximate.", "A shell's centre is the mean energy of the middle 80% of its filled states, over all its element's atoms, and its marks are the means around their 10% and 90% points. Its count includes its share of the bonds, so a formally empty shell has one too.", "Energies are from the Fermi level, and states are counted down to −12 eV, or −17 for Sb 5s and Sb 5p. A shell may have gaps between its marks, so its centre is a mean and needn't be a level. Weight in a distant band can pull a mark far out, and the centre too.", "Densities of states are of both spins, and are converged to about 5%, except beside narrow peaks and in dips. Those at the Fermi level are averaged over about 0.1 eV, so beside a steep edge they take in its tail.", "The rest of the states lies in shells that aren't named, such as most elements' outer s, or in no orbital, as between the atoms. Most metals' empty p shells aren't projected on, so their neighbours' counts and shares take in part of that weight.", "These states are calculated without spin–orbit coupling, which would split Sb 5p."], "structure": {"cell": {"a": 4.327, "c": 13.865}, "sites": [["Pd", "6c", 0, 0, 0.3999], ["Cu", "6c", 0, 0, 0.19], ["Sb", "3a", 0, 0, 0]], "relaxed_in": "r²SCAN", "starting_structure": "a calculated one from the Alexandria database"}, "values": {"filled_shells": {"Pd 4d": {"electrons_per_atom": 9.4, "centre_eV": -3.35, "lower_mark_eV": -5.3, "upper_mark_eV": -1.5}, "Cu 3d": {"electrons_per_atom": 9.8, "centre_eV": -2.8, "lower_mark_eV": -4.1, "upper_mark_eV": -1.8}, "Sb 5s": {"electrons_per_atom": 1.6, "centre_eV": -10.36, "lower_mark_eV": -11.8, "upper_mark_eV": -2.3}, "Sb 5p": {"electrons_per_atom": 3.5, "centre_eV": -4.8, "lower_mark_eV": -6.8, "upper_mark_eV": -0.8}}, "states_at_the_fermi_level_per_eV_per_atom": 0.34, "mean_states_per_eV_per_atom_in_ranges_from_the_fermi_level": {"−1.5 to 0 eV": 0.47, "−0.3 to 0 eV": 0.38, "0 to 0.3 eV": 0.33, "0 to 1.5 eV": 0.29}, "shares_at_the_fermi_level_percent": {"Pd 4d": 31, "Sb 5p": 30, "Cu 3d": 12, "Sb 5s": 3, "the rest": 24}, "states_at_the_fermi_level_per_eV_per_atom_of_its_element": {"Pd 4d": 0.26, "Cu 3d": 0.11, "Sb 5s": 0.055, "Sb 5p": 0.52}}, "ground_state": {"method": "r²SCAN", "program": "our DFT code", "energy_above_hull_meV_per_atom": 88, "magnetic_order": "none"}, "notes_on_the_results": {"notes": ["Within 1.5 eV of the Fermi level the density of states, per eV and atom and averaged over about 0.1 eV, is highest (0.99) at the lower end of that range. Within 1.5 eV of the Fermi level it is lowest (0.20) at the upper end of that range."]}, "run_times": {"this_property": ["Our DFT code, r²SCAN single point with density of states (5 atoms, 10×10×10 k-mesh, 18×18×18 k-mesh for the density of states): 10 s on 16 vCPUs (AMD EPYC)."]}}